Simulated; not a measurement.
{"material": "amorphous N₅₅Si₄₅ at 3.076 g/cm³", "nominal_atomic_percent": {"N": 55.0, "Si": 45.0}, "how_its_cells_were_made": "Learned potentials (NEPs) cooled 6 melts of about 100 atoms (starting temperature 4700 to 5300 K) at 8.7 to 37 K/ps, at the stated density. Of several coolings of each, the amorphous one of lowest energy was annealed by the learned potential PET-MAD. The amorphous ones were 6 from NEP89. VASP, in r²SCAN+rVV10 without spin, then relaxed each glass's atoms at 0 K. Springs hindered gas molecules from forming while it was hot. The density is an input. So fast a quench leaves far more dangling bonds than a real film has, and the composition may really crystallise or unmix.", "cells": 6, "density": {"method": "It's an input.", "g_per_cm3": 3.08}, "pressure": {"method": "The static pressure at that density, in r²SCAN+rVV10 by our DFT code.", "known_error": "It was within 1.5 GPa of VASP's in 19 films. It depends on the quench, and isn't a prediction of a deposited film's stress.", "gpa": -2.2}, "thermal_conductivity": {"method": "Calculated by the harmonic theory of Allen and Feldman, in r²SCAN+rVV10 without spin, by our plane-wave PAW DFT code. That relaxed each cell's atoms again at its volume, to 0.003 eV/Å, and found its force constants by perturbation theory, at 500 eV and the k-point (¼, ¼, ¼). They were interpolated to 4×4×4 wavevectors, with the long-ranged forces of the Born charges. A mode's diffusivity sums its couplings to the others by the heat flux, and we gave that sum's delta function a Gaussian's standard deviation of 1.8 to 1.9 meV, which is four spacings of the lower half of the modes. The modes have Bose–Einstein statistics, and the structure is frozen at every temperature. Anharmonicity, the long free paths of sound waves, any electrons' heat and a film's interfaces are left out.", "known_error": "It failed its check, and can read far too low. For 17 films of silicon nitride, silicon and carbon at room temperature, it gave a median 0.7 of the measured value, and 0.4 to 1.0 for eight in ten. It told them apart no better than one constant does. Hydrogenated silicon came out at a third of the measured value, and a bulk diamond-like carbon at under a tenth. Three carbon films read 0.8 to 1.5 at room temperature, and 0.4 to 0.9 at 100 K.", "numerical_tests": "In tests on ten networks' cells, more k-points moved the value at 300 K by 1% or less, and the Born charges' forces by up to 3%. Twice the atoms raised silicon's by 11%. VASP's force constants, with our own sum, agreed within about 1% in one cell.", "cautions": ["Some of these results are doubtful; see the notes after them."], "at_300_k_w_per_m_k": 1.49, "its_standard_error_over_the_cells": 0.01, "by_cell_at_300_k_w_per_m_k": {"1": 1.49, "2": 1.49, "3": 1.48, "4": 1.53, "5": 1.45, "6": 1.53}, "thermal_diffusivity_at_300_k_mm2_per_s": 0.704, "by_temperature_w_per_m_k": {"100 K": 0.525, "150 K": 0.873, "200 K": 1.14, "250 K": 1.35, "300 K": 1.49, "400 K": 1.69, "500 K": 1.81, "600 K": 1.88}, "notes_on_the_results": {"cautions": ["In every cell, halving or doubling the Gaussian changes the value at 100 K by 18 to 23%."]}}, "minimum_thermal_conductivity": {"method": "Cahill and Pohl's formula, for comparison, with the speeds of sound from Voigt's averages of VASP's r²SCAN+rVV10 elastic constants. For those a learned potential proposed how the ions follow a strain.", "known_error": "For 17 films, the value at 300 K was a median 0.75 of the measured one, and 0.55 to 1.5 for eight in ten. It told them apart no better than one constant does.", "longitudinal_and_transverse_speeds_km_per_s": [10.4, 5.98], "at_300_k_w_per_m_k": 1.6, "at_high_temperature_w_per_m_k": 2.5}, "thermodynamics": {"method": "Our harmonic sums over the same r²SCAN+rVV10 modes of our DFT code, at constant volume.", "known_error": "They weren't checked against measurements. They leave out anharmonicity, expansion, the glass transition and the configurational entropy.", "heat_capacity_j_per_g_k": {"100 K": 0.153, "150 K": 0.306, "200 K": 0.452, "250 K": 0.581, "300 K": 0.69, "400 K": 0.851, "500 K": 0.955, "600 K": 1.02}, "vibrational_entropy_at_300_k_j_per_k_and_mole_of_atoms": 10.0, "zero_point_energy_mev_per_atom": 108.0}, "vibrations": {"method": "Our sums over the same harmonic r²SCAN+rVV10 modes and Allen–Feldman diffusivities of our DFT code, with the cells pooled. A participation ratio is 1 where all atoms share a mode's energy equally.", "known_error": "They weren't checked against measurements. In four cells of various glasses, VASP's wavenumbers agreed within about 5 cm⁻¹ (root mean square). So small a cell describes the lowest band poorly, and overstates a localised mode's participation ratio.", "columns": ["per cent of the modes", "their mean diffusivity in mm²/s", "per cent of the conductivity at 300 K", "their mean participation ratio at Γ", "per cent of the infrared intensity at Γ, by the Born charges of every cell"], "by_wavenumber_per_cm": {"0 to 100": [0.7, 3.741, 6.3, 0.06, 0.1], "100 to 200": [5.8, 1.305, 18.1, 0.47, 0.6], "200 to 300": [11.8, 0.876, 23.2, 0.51, 1.0], "300 to 400": [14.4, 0.771, 22.3, 0.51, 3.0], "400 to 500": [12.7, 0.611, 13.5, 0.48, 6.9], "500 to 600": [9.3, 0.544, 7.4, 0.47, 6.3], "600 to 700": [9.6, 0.374, 4.3, 0.38, 7.8], "700 to 800": [8.4, 0.158, 1.2, 0.21, 20.7], "800 to 900": [10.9, 0.207, 1.7, 0.24, 28.6], "900 to 1000": [9.0, 0.237, 1.2, 0.24, 17.1], "1000 to 1100": [5.9, 0.252, 0.6, 0.17, 6.4], "1100 to 1200": [1.3, 0.109, 0.0, 0.05, 1.2], "1200 to 1300": [0.2, 0.041, 0.0, 0.04, 0.1], "1300 to 1400": [0.1, 0.03, 0.0, 0.02, 0.2]}}, "dielectric_response": {"method": "Perturbation theory in r²SCAN+rVV10 by our DFT code, on a shifted 2×2×2 mesh, with the ions' part from the harmonic modes at Γ. One soft mode can dominate that part in a cell, so these are medians over every cell.", "known_error": "These weren't checked against measurements, and defect levels in a quenched cell's gap can inflate them. In 16 cells the electronic constant was a median 7% above that of a method in VASP, and the static one 11%.", "electronic_dielectric_constant": 4.74, "static_dielectric_constant": 10.1, "mean_born_charges_e": {"N": -2.59, "Si": 3.16}}, "run_times": ["r²SCAN+rVV10 relaxation, perturbation theory with a field and Allen–Feldman sums in our DFT code, 6 runs (98 to 102 atoms): 507 to 645 s each on 16 vCPUs (AMD EPYC)."]}